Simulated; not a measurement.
{"material": "amorphous SiO₂/largely crystalline HfO₂ with an oxide layer of 50% Dy and 50% Po", "family": "dipole layers between amorphous silica and largely crystalline hafnia", "design": {"dopant": "Dy", "codopant": "Po", "share": 50}, "added_cations_1e14_per_cm2": {"Dy": 3.63, "Po": 3.63}, "method": "Learned potentials made this structure. NEP89 quenched the two films, and PET-MAD relaxed them, and then, with every mass set to 25 u, melted the middle of the stack at 5000 K, held it at 3200 K for 4.5 ps, cooled it to 1400 K in 9 ps and then to 100 K, and relaxed it. r²SCAN in our DFT code at 500 eV (PAW, Γ point, dipole correction) then relaxed it for up to 12 steps, towards 0.12 eV/Å. Atoms tagged 0 stayed where the potentials put them, and those tagged 2 moved as one body. The undoped stacks' and crystalline oxides' values were calculated beforehand in our DFT code, with the same PAW files. A threshold shift is the vacuum step of a blank, which is the same stack with a layer of HfO₂, less this stack's. The learned potential is poor for open 4f shells, so it melted Y in place of Dy, and only the DFT relaxation tells the two apart. There Dy is trivalent, with its 4f electrons held in the core, so their levels are left out of the gap.", "check_against_measurements": "This method missed its check: for six elements, differences between mean shifts were 0.32 V off, where 0.25 was allowed and predicting no change gives 0.44. That supports a large change's direction, and not its size. The other quantities are unchecked. Measured with Dy alone, in other stacks: about −0.25 V from a 1 nm cap, of which an unknown share reached the interface (Van Elshocht et al., Journal of Vacuum Science and Technology B 27, 209, 2009). No measured shift was compared for Po.", "limits": "There is no silicon channel, gate metal or fixed charge, and the layer was put at the interface by hand. The potentials have no explicit long-range electrostatics. PET-MAD's energies favour large dipoles more than r²SCAN's do, so it probably exaggerates differences between layers. The slab's free faces can set its gap. The melt's height is fixed by an assumed volume for each oxide, which the added thickness mostly repeats.", "note": "This is one small glass. Its step scatters from glass to glass by 0.6 to 1.2 V, depending on the layer, so only the mean of many is a prediction. A state's shares are as our DFT code divides it among the atoms, and another division would give other shares.", "caution": "Some of these results are doubtful; see the notes after them.", "zero_of_the_shifts": "The blank only adds HfO₂ to HfO₂, which should shift nothing, yet its vacuum step lies 0.26 ± 0.05 V from that of the stack with no layer, for an unknown cause. So the zero of these shifts is unsure by about that much, and those from the blank were mostly more negative than the measured ones.", "threshold_shift_of_all_cells_V": {"mean": -0.681, "standard_error": 0.073, "cells": 126, "mean_from_the_stack_with_no_layer": -0.402}, "r2SCAN": {"vacuum_step_hafnia_less_silica_eV": -1.404, "slab_gap_eV": 2.05, "highest_filled_state_shares": {"O": 0.94, "Si": 0.0, "Hf": 0.06, "Po": 0.0, "Dy": 0.0}, "lowest_empty_state_shares": {"O": 0.45, "Si": 0.02, "Hf": 0.02, "Po": 0.51, "Dy": 0.0}, "threshold_shift_V": -0.167, "largest_force_left_eV_per_angstrom": 0.379, "dopants": {"Dy": {"effective_coordination_number": 5.06, "oxygen_bond_angstrom": 2.243, "share_of_its_oxygens_on_Si": 0.19, "share_of_its_oxygens_on_Hf": 0.76}, "Po": {"effective_coordination_number": 3.37, "oxygen_bond_angstrom": 2.055, "share_of_its_oxygens_on_Si": 0.4, "share_of_its_oxygens_on_Hf": 0.53}}, "Si_O_Si_bridges": 45, "oxygens_on_one_Si": 7, "O_O_bonds": 0}, "structure_from_the_learned_potentials": {"cell_angstrom": [10.5, 10.5, 29.0], "elements": "O Si Si O O Si Si O O Si O O O O O O Si Si O O O O O Si O O O O O Si O O Si Si Si O O O O O Si O Si O O Si O Si O O O O O O Si Si Si O Si O Si O O O O O Si Si Si O O O O O O O Hf O O Hf Hf O Hf O Hf O O Hf O O O Hf O O Hf O Hf O O Hf O O O O Hf O O O Hf Hf O O O Hf O Hf O Hf O O O Hf O Hf O Hf O O O Hf O O Hf O O Hf O Hf O O O Hf O O O O Po Po O O O O Dy Dy O O O Dy Po Po O O O O Dy O", "tags": "0111011010010010000011001111000001011000110100110100011000110100110110001221211212112121121222211112112222122112222121112112211212111221221121221111111111111111111111", "positions_angstrom": [[3.617, 1.126, 7.206], [0.276, 0.254, 11.449], [7.763, 0.295, 11.58], [7.792, 0.303, 9.985], [2.63, 7.328, 5.379], [6.921, 5.904, 11.499], [3.014, 1.584, 11.341], [6.095, 4.151, 5.616], [6.709, 6.458, 13.0], [1.507, 3.139, 6.002], [9.418, 0.23, 5.833], [2.134, 8.344, 9.83], [2.141, 4.634, 5.763], [0.182, 6.115, 5.825], [6.09, 2.871, 9.988], [10.441, 2.784, 5.67], [6.279, 2.517, 5.807], [1.749, 6.162, 6.155], [7.219, 9.412, 6.685], [8.988, 1.961, 7.756], [1.458, 1.322, 12.008], [9.29, 0.103, 12.193], [2.459, 2.173, 5.105], [8.832, 9.543, 6.786], [7.349, 4.35, 11.652], [4.695, 8.527, 10.865], [10.351, 7.628, 10.573], [2.012, 6.942, 12.126], [9.32, 8.074, 6.39], [2.61, 7.685, 8.475], [4.846, 8.746, 6.146], [6.202, 2.205, 7.406], [6.778, 5.261, 6.607], [4.95, 9.599, 12.052], [9.443, 6.507, 6.761], [0.022, 0.712, 9.951], [7.31, 1.822, 12.144], [1.699, 2.822, 7.597], [9.465, 6.393, 8.393], [7.808, 2.2, 5.355], [10.279, 4.744, 12.553], [5.589, 6.135, 10.579], [3.26, 8.761, 5.923], [10.098, 5.114, 10.939], [5.09, 1.649, 5.09], [9.194, 1.832, 6.131], [2.839, 1.71, 9.735], [1.299, 8.006, 11.166], [9.324, 9.931, 8.284], [8.024, 6.676, 10.617], [3.969, 6.852, 8.789], [2.619, 8.9, 7.4], [6.53, 4.688, 8.107], [4.085, 0.426, 11.653], [7.47, 2.933, 10.859], [3.077, 2.262, 8.233], [6.088, 8.315, 7.052], [6.265, 6.781, 6.562], [9.508, 6.38, 10.038], [1.055, 9.41, 11.914], [3.602, 1.123, 5.575], [3.481, 2.917, 12.097], [8.343, 5.433, 6.262], [1.749, 6.509, 7.763], [6.592, 9.844, 12.131], [8.598, 10.351, 17.557], [5.746, 3.326, 8.484], [9.097, 0.959, 9.098], [5.127, 7.479, 9.746], [5.972, 8.356, 8.685], [3.092, 10.142, 5.072], [4.138, 3.494, 8.333], [1.338, 9.515, 20.196], [0.291, 8.008, 21.904], [0.34, 9.76, 23.859], [10.399, 8.113, 18.111], [1.706, 9.758, 22.384], [1.989, 0.466, 15.184], [4.144, 5.328, 13.497], [6.955, 2.751, 22.402], [0.416, 4.819, 19.617], [5.543, 1.006, 21.914], [2.915, 0.633, 16.964], [9.124, 9.826, 20.207], [9.546, 4.502, 23.494], [9.741, 4.796, 17.635], [8.398, 9.756, 23.924], [5.31, 4.799, 19.764], [6.886, 2.364, 20.332], [8.066, 4.501, 22.116], [0.878, 0.741, 17.679], [6.955, 6.252, 22.402], [3.141, 9.756, 23.918], [8.4, 6.255, 23.924], [1.706, 2.757, 22.381], [6.567, 9.947, 20.316], [5.74, 8.104, 19.741], [6.756, 6.261, 20.242], [2.117, 8.968, 17.021], [6.958, 9.753, 22.398], [1.206, 3.598, 15.77], [6.196, 1.001, 18.229], [5.585, 2.751, 23.875], [5.539, 4.501, 21.916], [1.704, 6.258, 22.384], [2.821, 8.008, 22.1], [7.699, 6.465, 15.559], [8.069, 8.003, 22.111], [9.545, 8.004, 23.494], [0.968, 1.112, 19.657], [4.318, 6.508, 19.383], [5.54, 7.997, 21.915], [8.399, 2.751, 23.928], [9.547, 1.005, 23.493], [5.585, 6.25, 23.875], [10.439, 9.638, 16.838], [0.289, 4.507, 21.902], [4.933, 1.001, 19.83], [6.842, 1.485, 15.877], [7.373, 9.166, 15.101], [0.342, 2.757, 23.86], [8.097, 0.874, 19.456], [4.668, 2.995, 19.174], [4.288, 4.505, 23.496], [5.584, 9.754, 23.865], [5.717, 5.81, 14.735], [1.427, 6.416, 20.312], [2.823, 1.006, 22.098], [6.418, 4.596, 18.098], [4.288, 8.004, 23.496], [9.365, 6.201, 19.776], [4.211, 9.3, 19.453], [10.032, 8.151, 20.057], [2.819, 4.51, 22.1], [0.341, 6.255, 23.861], [6.686, 9.936, 16.715], [0.294, 1.011, 21.902], [4.289, 1.004, 23.495], [9.552, 1.414, 14.958], [6.104, 4.022, 15.484], [8.072, 1.004, 22.108], [5.669, 2.823, 17.105], [3.142, 2.757, 23.911], [3.142, 6.258, 23.915], [9.812, 5.874, 13.599], [4.569, 6.919, 15.787], [0.687, 5.394, 16.321], [8.577, 7.729, 14.16], [9.73, 3.28, 13.044], [3.025, 1.004, 19.05], [3.909, 2.31, 16.575], [6.773, 8.19, 18.011], [7.926, 6.169, 17.977], [3.433, 8.631, 15.175], [1.459, 3.016, 20.237], [9.667, 2.013, 19.379], [4.454, 9.02, 13.425], [2.566, 7.88, 18.909], [7.989, 2.496, 14.4], [3.088, 5.03, 11.874], [8.78, 2.546, 10.073], [4.61, 9.995, 16.453], [10.159, 8.39, 15.288], [1.724, 5.442, 18.072], [1.05, 2.178, 14.178], [1.387, 4.36, 12.83]]}, "structure_after_r2SCAN": {"cell_angstrom": [10.5, 10.5, 29.0], "elements": "O Si Si O O Si Si O O Si O O O O O O Si Si O O O O O Si O O O O O Si O O Si Si Si O O O O O Si O Si O O Si O Si O O O O O O Si Si Si O Si O Si O O O O O Si Si Si O O O O O O O Hf O O Hf Hf O Hf O Hf O O Hf O O O Hf O O Hf O Hf O O Hf O O O O Hf O O O Hf Hf O O O Hf O Hf O Hf O O O Hf O Hf O Hf O O O Hf O O Hf O O Hf O Hf O O O Hf O O O O Po Po O O O O Dy Dy O O O Dy Po Po O O O O Dy O", "tags": "0111011010010010000011001111000001011000110100110100011000110100110110001221211212112121121222211112112222122112222121112112211212111221221121221111111111111111111111", "positions_angstrom": [[3.617, 1.126, 7.206], [0.292, 0.366, 11.444], [7.779, 0.423, 11.579], [7.804, 0.383, 9.986], [2.63, 7.328, 5.379], [6.876, 5.994, 11.418], [3.023, 1.649, 11.345], [6.095, 4.151, 5.616], [6.627, 6.69, 12.821], [1.507, 3.139, 6.002], [9.418, 0.23, 5.833], [2.091, 8.344, 9.808], [2.141, 4.634, 5.763], [0.182, 6.115, 5.825], [6.1, 2.893, 9.992], [10.441, 2.784, 5.67], [6.279, 2.517, 5.807], [1.749, 6.162, 6.155], [7.219, 9.412, 6.685], [8.988, 1.961, 7.756], [1.446, 1.453, 11.984], [9.302, 0.213, 12.182], [2.459, 2.173, 5.105], [8.832, 9.543, 6.786], [7.342, 4.453, 11.624], [4.689, 8.611, 10.827], [10.249, 7.798, 10.574], [1.932, 7.056, 12.108], [9.32, 8.074, 6.39], [2.61, 7.685, 8.475], [4.846, 8.746, 6.146], [6.202, 2.205, 7.406], [6.778, 5.261, 6.607], [4.975, 9.624, 12.062], [9.443, 6.507, 6.761], [0.031, 0.757, 9.93], [7.33, 1.955, 12.159], [1.699, 2.822, 7.597], [9.465, 6.393, 8.393], [7.808, 2.2, 5.355], [10.214, 4.93, 12.471], [5.542, 6.141, 10.503], [3.26, 8.761, 5.923], [10.115, 5.26, 10.856], [5.09, 1.649, 5.09], [9.194, 1.832, 6.131], [2.889, 1.655, 9.727], [1.228, 8.11, 11.138], [9.324, 9.931, 8.284], [7.97, 6.757, 10.524], [3.969, 6.852, 8.789], [2.619, 8.9, 7.4], [6.53, 4.688, 8.107], [4.027, 0.455, 11.824], [7.49, 3.037, 10.827], [3.077, 2.262, 8.233], [6.088, 8.315, 7.052], [6.265, 6.781, 6.562], [9.476, 6.509, 10.004], [1.084, 9.524, 11.898], [3.602, 1.123, 5.575], [3.446, 3.064, 11.971], [8.343, 5.433, 6.262], [1.749, 6.509, 7.763], [6.603, 9.958, 12.086], [8.164, 11.135, 17.136], [5.746, 3.326, 8.484], [9.111, 0.965, 9.074], [5.106, 7.518, 9.736], [5.972, 8.356, 8.685], [3.092, 10.142, 5.072], [4.138, 3.494, 8.333], [1.003, 10.162, 19.747], [-0.101, 8.693, 21.439], [-0.053, 10.444, 23.394], [9.894, 8.932, 17.563], [1.313, 10.442, 21.919], [1.42, 0.644, 14.99], [4.06, 5.549, 13.188], [6.562, 3.436, 21.937], [0.066, 5.473, 19.173], [5.151, 1.691, 21.449], [2.605, 0.866, 16.719], [8.818, 10.58, 19.746], [9.154, 5.187, 23.029], [9.435, 5.47, 17.187], [8.006, 10.44, 23.459], [5.016, 5.39, 19.27], [6.431, 3.066, 19.836], [7.673, 5.186, 21.65], [0.526, 1.162, 17.314], [6.562, 6.937, 21.937], [2.749, 10.441, 23.453], [8.008, 6.94, 23.459], [1.313, 3.442, 21.916], [6.211, 10.622, 19.846], [5.409, 8.754, 19.293], [6.432, 6.912, 19.758], [1.972, 9.35, 16.718], [6.565, 10.438, 21.932], [0.781, 4.009, 15.616], [5.766, 1.605, 17.727], [5.192, 3.436, 23.409], [5.146, 5.185, 21.451], [1.312, 6.943, 21.918], [2.428, 8.693, 21.635], [7.363, 7.048, 15.318], [7.676, 8.688, 21.645], [9.152, 8.689, 23.029], [0.551, 1.753, 19.236], [4.031, 7.121, 18.98], [5.148, 8.682, 21.45], [8.007, 3.436, 23.462], [9.154, 1.689, 23.028], [5.193, 6.934, 23.41], [9.953, 10.411, 16.178], [-0.104, 5.191, 21.437], [4.573, 1.675, 19.388], [6.428, 1.943, 15.337], [7.544, 9.782, 14.842], [-0.051, 3.442, 23.394], [7.731, 1.558, 18.966], [4.251, 3.637, 18.571], [3.895, 5.19, 23.031], [5.191, 10.438, 23.4], [5.398, 6.328, 14.487], [1.059, 7.07, 19.883], [2.43, 1.69, 21.633], [6.087, 5.198, 17.62], [3.895, 8.689, 23.031], [9.069, 6.916, 19.334], [3.896, 9.949, 18.864], [9.728, 8.898, 19.519], [2.426, 5.194, 21.635], [-0.052, 6.94, 23.395], [6.348, 10.465, 16.273], [-0.099, 1.696, 21.437], [3.896, 1.689, 23.029], [9.342, 1.664, 14.782], [5.796, 4.515, 15.095], [7.679, 1.688, 21.642], [5.146, 3.341, 16.62], [2.75, 3.441, 23.446], [2.75, 6.943, 23.45], [9.639, 6.056, 13.464], [4.013, 7.153, 15.574], [0.477, 5.912, 15.935], [8.419, 8.127, 13.918], [9.664, 3.447, 12.885], [2.647, 1.632, 18.651], [3.485, 2.577, 15.989], [6.462, 8.816, 17.583], [7.62, 6.781, 17.628], [3.036, 8.889, 14.844], [1.079, 3.661, 19.784], [9.292, 2.717, 18.883], [4.662, 8.861, 13.412], [2.278, 8.392, 18.578], [7.863, 2.895, 14.241], [2.938, 5.15, 11.69], [8.799, 2.625, 10.071], [4.322, 10.368, 15.906], [10.083, 8.72, 14.881], [1.445, 6.05, 17.689], [0.934, 2.557, 14.082], [1.329, 4.555, 12.774]]}, "notes_on_the_results": {"known_limit": "Where our DFT code holds a lanthanide's 4f shell in the core, it uses pslibrary's PAW files with an added f projector. That projector was set by agreement with VASP, so a repeat in VASP isn't wholly independent. "}, "run_times": ["melt and quench of 2 cells with the learned potential PET-MAD, 64 runs (166 atoms): 2,064 to 7,037 s each on 4 vCPUs (AMD EPYC, Intel Xeon).", "r²SCAN relaxation in our DFT code, 128 runs (166 atoms): 518 to 2,985 s each on 16 vCPUs (AMD EPYC, Intel Xeon).", "HSE06 single point in our DFT code, 4 runs (166 atoms): 875 to 1,582 s each on 16 vCPUs (AMD EPYC, Intel Xeon)."]}